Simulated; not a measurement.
{"formula": "YbS", "space_group": "Fm-3m", "property": "the band gap in the modified Becke–Johnson potential, a semilocal stand-in for a hybrid", "method": {"name": "the mBJ potential, starting from the crystal as relaxed in r²SCAN", "program": "VASP 6.6.1", "run_in": "mBJ", "in_general": "Tran and Blaha's potential (2009) is made for gaps. It is self-consistent on the ground state's structure and magnetic order, without spin–orbit coupling. In our tests against measured gaps, it erred by 0.2 eV without bias for 29 common s–p semiconductors, where r²SCAN was 0.55 too low. mBJ averaged 0.7 too low for wide-gap insulators, 0.4 for empty d shells and 1.3 for copper(I). Open d shells can be far off. VASP gives the potential and its levels, and our own scripts find the band edges.", "caveats": ["In an insulator, potentials of this kind put the f levels of Yb too near the Fermi level. So a real gap that involves them usually comes out too small, and is often missing where the shell holds electrons.", "The authors of mBJ fitted its two parameters to the measured band gaps of 23 solids, and this crystal may have been among them."]}, "notes": ["In an insulator, potentials of this kind put the f levels of Yb too near the Fermi level. So a real gap that involves them usually comes out too small, and is often missing where the shell holds electrons."], "values": {"band_gap_in_mBJ_in_eV": 0, "excess_of_the_least_direct_gap_over_the_band_gap_in_mBJ_in_eV": null}, "structure": {"cell": {"a": 5.558}, "sites": [["Yb", "4a", 0, 0, 0], ["S", "4b", 0.5, 0.5, 0.5]], "relaxed_in": "r²SCAN", "starting_structure": "a measured one from the Crystallography Open Database"}, "notes_on_the_results": {"notes": ["Band gap in mBJ, by VASP, on the structure that r²SCAN gave: none, as the valence and conduction bands overlap, by at least 0.11 eV.", "The potential's strength c, which follows from the cell's mean of |∇ρ|/ρ, is 1.27. Becke and Johnson's own potential has c = 1.", "Band gap in r²SCAN itself, by our DFT code in the ground state: none, as the valence and conduction bands overlap, by at least 0.14 eV."]}, "run_times": {"this_calculation": ["VASP, mBJ ground state and band-edge search (2 atoms, 8×8×8 k-mesh): 68 s on 16 vCPUs (AMD EPYC)."]}}